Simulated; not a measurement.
{"formula": "C18H16CoN6O2S2", "space_group": "P-1", "property": "effective masses", "method": {"name": "r²SCAN+rVV10 without spin–orbit coupling or phonons, as the bare bands' conductivity masses, averaged over each edge's carriers at 300 K", "program": "The DFT code and BoltzTraP2 26.3.1", "known_error": "We have no test on magnets or on bands as narrow as its electrons' and holes', whose masses depend strongly on the functional, and whose real carriers often hop as small polarons."}, "notes": ["A carrier's mass is the harmonic mean over directions.", "The distance to the next band is the least at one k-point, among the states within 0.1 eV of the edge.", "A density-of-states mass is that of one band with both spins which would hold as many carriers.", "The moments are held in their order, which a real crystal may have lost at 300 K. Another order, even of nearly the same energy, can halve or double a heavy mass.", "Values are capped at 50 mₑ. A heavier mass is only rough, and the interpolation's noise can make it far too light.", "Coordinates of k are in the reciprocal axes of the conventional cell.", "The remaining notes are on the crystal's structure and ground state.", "Without a U, the gap in r²SCAN+rVV10 of a compound with moments on an open d shell can be several times too narrow.", "r²SCAN+rVV10 can choose the wrong magnetic order, or give one to a crystal that really has none."], "caution": "Some of these results are doubtful; see the notes after them.", "values": {"electron_mass_mₑ": "over 50", "electron_masses_by_direction_mₑ": {"at 5° from [1−1−1]": 28, "at 26° from [111]": "over 50", "at 19° from [01−1]": "over 50"}, "electron_mass_within_layers_mₑ": "over 50", "electron_density_of_states_mass_mₑ": 12, "effective_density_of_conduction_states_at_300_K_per_cm3": 1e+21, "conduction_bottom_at": "zone-boundary point k = (0.5, −0.5, 0.5)", "distance_to_the_next_conduction_band_of_its_spin_eV": 0.44, "distance_to_the_conduction_bottom_of_the_other_spin_eV": 0.51, "hole_mass_mₑ": 9.5, "hole_masses_by_direction_mₑ": {"along [111]": 3.5, "at 16° from a": 48, "at 22° from [11−1]": "over 50"}, "hole_mass_within_layers_mₑ": 11, "hole_density_of_states_mass_mₑ": 7.6, "effective_density_of_valence_states_at_300_K_per_cm3": 5.2e+20, "valence_top_at": "zone-boundary point k = (0, 0, 0.5)", "distance_to_the_next_valence_band_of_its_spin_eV": 0.12, "distance_to_the_valence_top_of_the_other_spin_eV": 0.43}, "structure": {"cell": {"a": 7.577, "b": 7.699, "c": 9.423, "alpha": 101.43, "beta": 99.26, "gamma": 117.08}, "sites": [["Co", "1a", 0, 0, 0], ["C", "2i", 0.0225, 0.853, 0.3955], ["C", "2i", 0.1729, 0.3798, 0.2931], ["C", "2i", 0.2087, 0.0483, 0.5067], ["C", "2i", 0.2201, 0.7612, 0.0546], ["C", "2i", 0.2492, 0.15, 0.7832], ["C", "2i", 0.3774, 0.721, 0.0977], ["C", "2i", 0.4012, 0.9188, 0.7756], ["C", "2i", 0.428, 0.115, 0.8161], ["C", "2i", 0.4318, 0.1067, 0.1761], ["O", "2i", 0.1963, 0.2122, 0.8929], ["N", "2i", 0.0946, 0.2348, 0.1847], ["N", "2i", 0.1532, 0.1149, 0.6403], ["N", "2i", 0.2454, 0.9501, 0.0915], ["H", "2i", 0.0226, 0.2734, 0.5559], ["H", "2i", 0.0586, 0.8105, 0.2917], ["H", "2i", 0.0677, 0.6409, 0.9836], ["H", "2i", 0.2517, 0.7864, 0.7108], ["H", "2i", 0.2591, 0.1717, 0.4552], ["H", "2i", 0.3367, 0.022, 0.5387], ["H", "2i", 0.3489, 0.5653, 0.062], ["H", "2i", 0.4471, 0.2574, 0.2041], ["S", "2i", 0.2797, 0.5757, 0.4429]], "relaxed_in": "r²SCAN+rVV10", "starting_structure": "a measured one from the Crystallography Open Database"}, "ground_state": {"method": "r²SCAN+rVV10", "program": "dft", "energy_above_hull_meV_per_atom": 227, "magnetic_order": "ferromagnetic", "kind_of_order_is_decided_in_this_method": false}, "notes_on_the_results": {"notes": ["Electrons, whose edge lies at the zone-boundary point k = (0.5, −0.5, 0.5): 27.7 mₑ at 5° from [1−1−1], 70 at 26° from [111] and 290 at 19° from [01−1], with a harmonic mean of 56. Within the layers the mass runs from 33.9 mₑ at 22° from a to 98 at 11° from [101], with a harmonic mean of 50, or 40.4 with the heavier counted as 50. Their density-of-states mass, that of one band with both spins which would hold as many carriers as all their valleys do, is 11.8 mₑ. At the edge's own wavevector, the next band of its spin lies 0.53 eV higher. Among the states within 0.1 eV of the edge, that vertical distance falls to about 0.44 eV. The other spin's edge lies about 0.51 eV higher.", "Holes, whose edge lies at the zone-boundary point k = (0, 0, 0.5): 3.48 mₑ along [111], 48.4 at 16° from a and 160 at 22° from [11−1], with a harmonic mean of 9.55. Within the layers the mass runs from 5.97 mₑ at 13° from [101] to 53 at 20° from a, with a harmonic mean of 10.7. Their density-of-states mass, that of one band with both spins which would hold as many carriers as all their valleys do, is 7.56 mₑ. At the edge's own wavevector, the next band of its spin lies 0.23 eV lower. Among the states within 0.1 eV of the edge, that vertical distance falls to about 0.12 eV. The other spin's edge lies about 0.43 eV lower.", "HSE06 puts the conduction bottom at zone-boundary point k = (0, 0.5, 0), so the electrons' masses may differ from these.", "HSE06 puts the valence top at zone-boundary point k = (0, 0.5, 0), so the holes' masses may differ from these.", "The gap of these bands, 1.45 eV, is well under HSE06's, 3.01, but HSE06 can overstate the gaps of such compounds, so either may be the nearer.", "The remaining notes are on the crystal's structure and ground state.", "The magnetic order is undecided, since the lowest states are too close to rank with confidence. The spins lie 7.6 Å or more apart and hardly couple, so they would be paramagnetic at all but the lowest temperatures."]}, "run_times": {"this_property": ["r²SCAN+rVV10 single point with band energies, 5 runs (45 atoms, 120 k-points, spin-polarised): from 62 s (bands at 2 k-points) to 2.5 min (bands at 320 k-points) on 16 vCPUs (AMD EPYC), summing to 8.8 min.", "BoltzTraP2, band interpolation and Boltzmann transport (45 atoms, 5 bands, 341 irreducible k-points): 5 s on 4 vCPUs (AMD EPYC).", "Together these used 2.3 vCPU-hours."]}}